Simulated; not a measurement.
{"formula": "Ti4CoIn3", "space_group": "P4/mmm", "property": "plasma frequency and Fermi velocity", "method": {"name": "r²SCAN", "program": "The DFT code and BoltzTraP2 26.3.1", "known_error": "In our tests on 28 metals, its plasma frequencies missed the measured ones by 13% in the median and were mostly too high, most of all in the magnets Fe and FeSn, at 1.7 and 2.6 times the measured."}, "notes": ["BoltzTraP2 interpolated the bands from 2384 irreducible k-points. The sums over the Fermi surface are at 300 K, without spin–orbit coupling. The plasma frequency is Drude's, unscreened. All electrons are taken to have one mean free path λ, which isn't calculated. Correlations that make electrons heavier are left out.", "These are the figures of the magnetic order that is given, and can change much with that order.", "The remaining notes are on the crystal's structure and ground state.", "r²SCAN puts the magnetic metals Cr, Fe and Co too low in energy beside many of their compounds, so one that has been made can seem unstable, most of all where that element is among its competing phases.", "r²SCAN can give a metal moments that are too large, or that the real one lacks, and can choose the wrong order."], "caution": "The crystal's structure or ground state is in some doubt; see the notes after the results.", "values": {"plasma_frequency_eV": 2.6, "rms_fermi_velocity_1e5_m_per_s": 2.42, "resistivity_times_mean_free_path_1e-16_ohm_m2": 19.6, "lowest_plasma_frequency_eV": 1.74, "highest_plasma_frequency_eV": 2.93, "resistivity_times_mean_free_path_along_best_axis_1e-16_ohm_m2": 16.0, "resistivity_times_mean_free_path_along_worst_axis_1e-16_ohm_m2": 35.9}, "structure": {"cell": {"a": 2.976, "c": 15.913}, "sites": [["Ti", "2g", 0, 0, 0.0949], ["Ti", "2g", 0, 0, 0.366], ["Co", "1c", 0.5, 0.5, 0], ["In", "1d", 0.5, 0.5, 0.5], ["In", "2h", 0.5, 0.5, 0.2327]], "relaxed_in": "r²SCAN", "starting_structure": "a calculated one from the Alexandria database"}, "ground_state": {"method": "r²SCAN", "program": "dft", "energy_above_hull_meV_per_atom": 47, "magnetic_order": "ferrimagnetic"}, "notes_on_the_results": {"notes": ["The plasma frequency is 2.93 eV in the ab plane and 1.74 along c, with a root mean square of 2.60.", "The resistivity times λ is 16.0 × 10⁻¹⁶ Ω m² in the ab plane and 35.9 along c, with a harmonic mean of 19.6.", "The mean plasma frequency is 1.83 eV for the majority spin and 1.84 eV for the minority spin, which add in squares. In these sums the two spins have 0.35 and 0.42 states per eV and atom, with root-mean-square velocities of 2.54 and 2.32 × 10⁵ m/s. With one relaxation time, the current's spin polarisation is 0%.", "The remaining notes are on the crystal's structure and ground state.", "Against the structure on which the magnetic orders were first compared, the lowest one's relaxation strains the crystal by up to 2.1%."]}, "run_times": {"this_property": ["r²SCAN single point with band energies, 14 runs (16 atoms, 392 k-points, spin-polarised): from 51 s (bands at 60 k-points) to 1.8 min (bands at 320 k-points) on 16 vCPUs (AMD EPYC), summing to 20 min.", "BoltzTraP2, band interpolation and Boltzmann transport, 5 runs (16 atoms): from 4 s (26 bands, 60 irreducible k-points) to 40 s (28 bands, 2,384 irreducible k-points) on 4 vCPUs (AMD EPYC), summing to 65 s.", "Together these used 5.5 vCPU-hours."]}}